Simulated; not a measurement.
{"formula": "BeZnSn2As4", "space_group": "I-4", "property": "elastic stiffness", "method": {"name": "r²SCAN, from the stresses under strains of about 1% with the atoms relaxed, at 0 K", "program": "dft", "known_error": "In our tests of r²SCAN on semiconductors and insulators without moments, the bulk modulus was typically 6% from the measured one (167 crystals), and the shear modulus 4%, mostly too high (57)."}, "notes": ["The constants are the independent ones, in Voigt's notation, with x along a and y in the plane of a and b.", "The first three moduli are a polycrystal's, as Hill's means of Reuss's and Voigt's bounds, and they give the sound speeds and the Debye temperature. The hydrostatic bulk modulus is a single crystal's, in the limit of zero pressure. The minimum conductivity is Cahill's estimate of what vibrations alone would carry in the same solid fully disordered, at high temperature, and isn't the crystal's.", "An elastically stable crystal can still have unstable vibrations.", "The values leave out spin–orbit coupling.", "The remaining notes are on the crystal's structure and ground state.", "With spin–orbit coupling a gap in r²SCAN is usually too narrow, so it needn't be nearer the real one than the gap without."], "structure": {"cell": {"a": 5.73, "c": 11.554}, "sites": [["Be", "2a", 0, 0, 0], ["Zn", "2c", 0, 0.5, 0.25], ["Sn", "2b", 0, 0, 0.5], ["Sn", "2d", 0, 0.5, 0.75], ["As", "8g", 0.2119, 0.2363, 0.1197]], "relaxed_in": "r²SCAN", "starting_structure": "a calculated one from the Open Quantum Materials Database"}, "values": {"bulk_modulus_GPa": 65.1, "shear_modulus_GPa": 40.7, "young_modulus_GPa": 101, "poisson_ratio": 0.24, "elastically_stable": true, "elastic_constants_GPa": {"C11": 102, "C12": 47.2, "C13": 45.7, "C33": 105, "C44": 51.5, "C66": 52.7, "C16": 0.1}, "density_g_per_cm3": 5.35, "hydrostatic_bulk_modulus_GPa": 65.1, "bulk_modulus_bounds_GPa": [65.1, 65.1], "shear_modulus_bounds_GPa": [38.9, 42.5], "universal_anisotropy_index": 0.46, "bulk_over_shear_modulus": 1.6, "young_moduli_along_x_y_z_GPa": [72.9, 72.9, 76.8], "linear_compressibilities_along_x_y_z_per_TPa": [5.16, 5.16, 5.04], "longitudinal_sound_speed_km_per_s": 4.72, "transverse_sound_speed_km_per_s": 2.76, "mean_sound_speed_km_per_s": 3.06, "debye_temperature_K": 317, "minimum_lattice_thermal_conductivity_W_per_m_K": 0.69}, "ground_state": {"method": "r²SCAN", "program": "dft", "energy_above_hull_meV_per_atom": 5, "magnetic_order": "none"}, "notes_on_the_results": {"notes": ["The remaining notes are on the crystal's structure and ground state.", "At its size, the gap in r²SCAN is typically 20 to 40% too narrow, by our tests, and can be under half the real one."]}, "run_times": {"this_property": ["r²SCAN relaxation in a fixed cell for the elastic constants, 4 runs (8 atoms, 245 k-points): from 24 s (5 steps) to 80 s (6 steps) on 16 vCPUs, summing to 3.4 min."]}}